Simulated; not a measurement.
{"formula": "C15H13F", "space_group": "Cc", "property": "refractive index and optical absorption", "method": {"name": "r²SCAN+rVV10 by independent particles, moved to HSE06's gap, without excitons, local fields, phonons or spin–orbit coupling", "program": "dft", "known_error": "In our tests on three crystals of molecules or rare-gas atoms the refractive index was 6 to 9% too high, partly because their relaxed cells are denser than the measured ones."}, "notes": ["Local fields, which are strong in a molecule or a molecular ion, would lower the index most along its bonds, and can halve the birefringence.", "The onsets rest on HSE06's gap, which is too narrow in such crystals, and leave out excitons, which lower a real edge and so take back much of that error, or reverse it. In our two tests, that gap lay 0.3 and 0.4 eV above the measured edge of absorption.", "The remaining notes are on the crystal's structure and ground state.", "In a crystal of molecules, the gap in r²SCAN+rVV10 was typically 35 to 45% narrower than by G₀W₀ in our tests."], "structure": {"cell": {"a": 7.68, "b": 17.236, "c": 8.01, "beta": 92.86}, "sites": [["C", "4a", 0, 0.0322, 0], ["C", "4a", 0.0069, 0.2703, 0.5576], ["C", "4a", 0.0523, 0.0901, 0.1128], ["C", "4a", 0.1819, 0.2661, 0.5575], ["C", "4a", 0.2371, 0.1378, 0.7001], ["C", "4a", 0.2416, 0.3942, 0.4235], ["C", "4a", 0.2718, 0.1904, 0.5732], ["C", "4a", 0.291, 0.3361, 0.5386], ["C", "4a", 0.3241, 0.0671, 0.7116], ["C", "4a", 0.3456, 0.4591, 0.4036], ["C", "4a", 0.3718, 0.291, 0.0524], ["C", "4a", 0.3987, 0.1708, 0.4608], ["C", "4a", 0.4499, 0.3443, 0.6307], ["C", "4a", 0.4456, 0.0472, 0.596], ["C", "4a", 0.4832, 0.0997, 0.4706], ["H", "4a", 0.0118, 0.5084, 0.1038], ["H", "4a", 0.0791, 0.4145, 0.8805], ["H", "4a", 0.0804, 0.0188, 0.4859], ["H", "4a", 0.1743, 0.0848, 0.1859], ["H", "4a", 0.1223, 0.3877, 0.3472], ["H", "4a", 0.1433, 0.1525, 0.792], ["H", "4a", 0.2793, 0.2795, 0.9469], ["H", "4a", 0.2969, 0.2904, 0.1651], ["H", "4a", 0.2977, 0.028, 0.813], ["H", "4a", 0.3077, 0.5024, 0.3105], ["H", "4a", 0.4306, 0.212, 0.3648], ["H", "4a", 0.4273, 0.3485, 0.0385], ["H", "4a", 0.4933, 0.2989, 0.717], ["F", "4a", 0.4316, 0.1583, 0.058]], "relaxed_in": "r²SCAN+rVV10", "starting_structure": "a measured one from the Crystallography Open Database"}, "values": {"refractive_index_at_long_wavelengths": 1.8, "electronic_permittivity": 3.24, "refractive_index_at_589_nm": 1.86, "refractive_index_at_589_nm_by_polarisation": {"nearly perpendicular to the ab plane": 1.73, "along b": 1.91, "at 3° from a": 1.93}, "birefringence_at_long_wavelengths": 0.165, "birefringence_at_589_nm": 0.202, "abbe_number": 19, "onset_of_direct_absorption_at_1_per_μm_eV": 4.25, "onset_above_band_gap_eV": 0.02, "onset_of_direct_absorption_at_10_per_μm_eV": 4.32, "direct_absorption_at_589_nm_per_μm": 0, "efficiency_of_an_ideal_solar_cell_0.5_μm_thick_by_direct_absorption_percent": 0.0}, "ground_state": {"method": "r²SCAN+rVV10", "program": "dft", "energy_above_hull_meV_per_atom": 170, "magnetic_order": "none"}, "notes_on_the_results": {"notes": ["Every transition is moved up by 0.77 eV, which makes the least direct gap 4.25 eV, as in HSE06. The band gap in HSE06 is 4.23 eV, and without phonons nothing is absorbed between the two.", "The transition across r²SCAN+rVV10's least direct gap, at Γ, is allowed: its Kane energy 2|p|²/m is 1.07 eV, as a mean over polarisations.", "Some polarisation reaches 1 per μm at 4.25 eV, and at 4.37 eV all of them do, a spread of 0.12 eV. The first polarisation lies at 7° from a and the last nearly perpendicular to the ab plane, 88° apart.", "Up to 11 eV, the mean ε₂, smoothed by 0.1 eV, has 5 peaks, of which the lowest in energy and the most prominent are 4.3 at 4.5 eV, 2.6 at 4.9 eV, 4.9 at 6.0 eV and 0.97 at 7.7 eV.", "The remaining notes are on the crystal's structure and ground state.", "Its volume ends 6% smaller than in the measured structure from which it began. The calculation leaves out thermal and zero-point expansion."]}, "run_times": {"this_property": ["HSE06 single point with band energies (58 atoms, 12 k-points, bands at 6 k-points): 32 s on 16 vCPUs (AMD EPYC).", "r²SCAN+rVV10 single point with independent-particle optics (58 atoms, 36 k-points, 213 bands, k·p interpolation between the k-points): 49 s on 16 vCPUs (AMD EPYC).", "r²SCAN+rVV10 single point with independent-particle optics (58 atoms, 36 k-points, 1 k-point for the optics, 80 empty bands): 31 s on 16 vCPUs (AMD EPYC).", "Together these used 30 vCPU-minutes."]}}